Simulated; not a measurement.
{"fragment": "Al(C2H5)2(acac)", "formula": "AlC9H17O2", "abbreviations": {"acac": "acetylacetonate, C5H7O2"}, "face": "CoAl(110)", "about": "Part of a network of reactions for the thermal atomic layer deposition of CoAl on itself. The slab was cut from the crystal at rev-vdW-DF2's lattice (a = 2.839 Å), and is 6.2 Å thick, with its lowest 50% of atoms held and Al and Co outermost. It's the face that NiAl and RhAl have lowest in rev-vdW-DF2, and its surface energy is 5% above that of CoAl's own lowest, (210), at the middle of the film's range of chemical potentials. In rev-vdW-DF2's tests of this slab with Cl, CO and an adatom, a finer k-mesh than the energies' moved an energy of adsorption by up to 0.02 eV (0.8%), a wider cell (where the site was the same) by 0.006 eV (0.3%), and more held layers by 0.04 eV (1.9%), where the percentages are of those energies' mean size. The clean slab has no moment in rev-vdW-DF2, but r²SCAN+rVV10 has a magnetic state that is 41 meV an atom lower, which isn't used.", "method": "Plane-wave PAW DFT. rev-vdW-DF2 made the structures and vibrations, from starts that learned potentials proposed, and r²SCAN+rVV10, optB88-vdW and RPBE are single points on those structures. optB88-vdW is close kin to rev-vdW-DF2, so their agreement shows little, and RPBE has no dispersion, so it binds large fragments too weakly. A star marks what is adsorbed. Each fragment is alone in its cell on a clean face, where a film that grows is crowded and rough. Energies are electronic, with no zero-point energy unless they say so. The slab is Al56Co56, with its lowest 56 atoms held, in a cell of 1.60 nm² by 25 Å, with a dipole correction. Its k-mesh is 2×2 shifted for structures and 2×2 shifted for energies, which are extrapolated from a Gaussian smearing of 0.2 eV. Each energy had a search for lower electronic states. rev-vdW-DF2's also tested for a magnet, and the other methods have spin only where it found one. Free molecules and solids were relaxed in rev-vdW-DF2 too, in cells and meshes of their own, and each method has one cutoff for them and the slab. Atoms count as bonded within 1.22 times the sum of their covalent radii plus 0.1 Å, and hollows of different stacking aren't told apart. Wavenumbers are with the slab held still, so by the reduced mass the stretch of a bond to one of its atoms is too low, by up to about half where that atom is much the lighter.", "search": "The learned potential PET-MAD relaxed 112 starts, which were made by docking it at random sites. It then tried 96 changes to the lowest. Another learned potential relaxed 144 more starts. DFT relaxed 5 of the proposed structures. Its state came from none of those searches' starts, but from a second search or a saddle's descent.", "known_errors": ["Against 9 binding energies of H, O and small molecules on Ru, Rh and Ir, derived from measurements, the mean absolute error was 0.33 eV (29% of the mean size) in rev-vdW-DF2, 0.49 (43%) in r²SCAN+rVV10, 0.33 (29%) in optB88-vdW and 0.29 (25%) in RPBE. In rev-vdW-DF2, all of them were too strong. RPBE's error is mostly that of NH₃ and two alkanes, which it binds too weakly or not at all. In rev-vdW-DF2, 7 differences between them of over 0.2 eV (0.61 on average) were 25% off, and 100% had the right sign. So rev-vdW-DF2 missed our pass mark (0.2 eV and 25%, with differences under 50% off and 85% right in sign). Trends between faces are barely tested. No measured case had a halogen, a precursor or a large ligand, or was on Mo or a compound.", "In all 26 whole reactions that were checked against tabulated enthalpies (of metal halides, carbonyls and RuO₄), all four methods put the way from the gaseous precursor to the film too far uphill, by a mean 1.6 to 1.9 eV a molecule (47% to 57% of the mean size). Their spread doesn't show this error, and how it's shared among the steps is unknown.", "A random 75 early fragments were searched again, about three times as hard and from another seed. In rev-vdW-DF2 that found a state over 0.1 eV lower (3% of a mean formation energy) in 6 of them, by at most 0.8 eV. The larger ones among them had had about 50 to 65 starts on PET-MAD, where later ones have 112."], "first_starts_that_became_something_else_on_PET-MAD": {"Al(C2H5)(acac)* + C2H5*": 9, "Al(CH3C(O)CC(CH3)O)(C2H5)2* + H*": 4, "AlO(CH3CCHC(CH3)O)(C2H5)2*": 2, "Al(CH3C(CH)O)(CH3CO)(C2H5)2*": 2, "others": 1}, "adsorption_energy_eV": {"reaction": "Al(C2H5)2(acac)(g) → Al(C2H5)2(acac)*", "rev-vdW-DF2": -2.03, "r²SCAN+rVV10": -2.47, "optB88-vdW": -1.88, "RPBE": 0.7, "range": "3.17 eV, 179% of their mean size (0.59 eV without RPBE)", "signs": "differ, but only by RPBE's"}, "formation_energy_eV": {"reaction": "Al(solid) + 9 CH4(g) + 2 H2O(g) → Al(C2H5)2(acac)* + 11.5 H2(g)", "rev-vdW-DF2": 4.21, "r²SCAN+rVV10": 4.67, "optB88-vdW": 3.97, "RPBE": 8.42, "range": "4.45 eV, 84% of their mean size (0.70 eV without RPBE)", "signs": "agree"}, "desorption": {"about": "Whole, by detailed balance with an ideal gas, assuming that every collision sticks with no barrier, on 15 sites a nm². It may react sooner. The adsorbate's atoms vibrate harmonically on a rigid slab, with imaginary modes and those under 50 cm⁻¹ raised to that, which understates the entropy of what is loosely bound.", "°C": [200, 300, 400], "rev-vdW-DF2_zero_point_change_on_adsorbing_eV": -0.04, "free_energy_of_adsorption_at_10_Pa_eV": {"rev-vdW-DF2": [-0.38, -0.03, 0.32], "r²SCAN+rVV10": [-0.82, -0.47, -0.12], "optB88-vdW": [-0.23, 0.13, 0.47]}, "log10_rate_constant_per_s": {"rev-vdW-DF2": [-0.3, 3.5, 6.1], "r²SCAN+rVV10": [-5.0, -0.4, 2.8], "optB88-vdW": [1.4, 4.8, 7.3], "range": [6.4, 5.2, 4.5]}, "unbound_at_this_structure_or_too_weakly_bound_for_a_rate_in": ["RPBE"]}, "in_rev-vdW-DF2": {"bonded": "Al to 2 Al and 2 Co; C to 1 Co (×4); O to 2 Al and 1 Co; O to 1 Al", "bonds_to_the_slab_Å": {"Al1–Co(s)": [2.35, 2.63], "Al1–Al(s)": [2.7, 2.93], "C9–Co(s)": [2.13], "C20–Co(s)": [1.99], "O21–Al(s)": [1.98, 2.02], "O21–Co(s)": [2.01], "C22–Co(s)": [2.06], "C24–Co(s)": [2.15], "O29–Al(s)": [1.96]}, "own_bonds_Å": {"Al1–C2": 1.98, "C2–C5": 1.53, "Al1–C9": 2.35, "C9–C12": 1.54, "C16–C20": 1.5, "C20–O21": 1.41, "C20–C22": 1.49, "C22–C24": 1.43, "C24–C25": 1.51, "Al1–O29": 1.87, "C24–O29": 1.41}, "bader_charge_e": -1.19, "bader_charges_e": {"Al1": 2.08, "C2": -0.64, "C5": 0.03, "C9": -0.4, "C12": 0.01, "C16": 0.03, "C20": 0.34, "O21": -1.33, "C22": -0.17, "C24": 0.33, "C25": 0.03, "O29": -1.42}, "work_function_eV": {"clean": 5.01, "with_it": 4.29}, "d_band_centre_of_the_bonded_atoms_when_clean_eV": -0.72, "largest_move_of_a_slab_atom_Å": 0.28, "wavenumbers_cm-1": "49 73 84 96 115 126 140 158 162 181 189 205 210 212 231 234 253 258 267 272 287 324 334 369 376 417 444 498 525 550 554 577 584 609 767 838 869 884 899 924 934 951 971 981 992 1005 1015 1103 1124 1164 1167 1177 1180 1213 1221 1339 1353 1360 1363 1389 1389 1412 1414 1416 1420 1430 1432 1435 1441 1450 2802 2898 2901 2904 2906 2906 2908 2941 2950 2960 2963 2968 2973 2977 2985 3022 3045", "poses_and_their_eV_above_it_on_the_structures_mesh": [["Al to 2 Al and 2 Co; C to 1 Co (×4); O to 2 Al and 1 Co; O to 1 Al", 0.0], ["H to 1 Co; C to 1 Al and 1 Co; O to 1 Al (×2); C to 1 Co (×2)", 0.09], ["H to 1 Co; C to 1 Co (×2); O to 1 Al (×2); C to 1 Al and 1 Co", 0.1]], "structure_Å": "Al1 0.00 0.00 1.88; C2 -0.95 0.22 3.61; H3 -0.25 0.62 4.35; H4 -1.17 -0.82 3.93; C5 -2.25 1.03 3.61; H6 -2.71 1.07 4.61; H7 -3.00 0.60 2.93; H8 -2.10 2.07 3.28; C9 1.81 1.47 2.17; H10 2.90 1.60 2.14; H11 1.75 0.59 2.85; C12 1.21 2.68 2.91; H13 1.61 3.63 2.50; H14 0.12 2.75 2.83; H15 1.47 2.66 3.98; C16 4.01 -1.74 2.93; H17 3.22 -1.04 3.21; H18 4.23 -2.39 3.80; H19 4.92 -1.17 2.68; C20 3.58 -2.59 1.76; O21 4.63 -3.33 1.18; C22 2.39 -3.48 1.87; H23 2.55 -4.41 2.44; C24 1.10 -2.88 1.96; C25 0.06 -3.42 2.90; H26 -0.96 -3.07 2.66; H27 0.06 -4.52 2.88; H28 0.29 -3.08 3.93; O29 1.16 -1.47 1.91; Al(s) -0.88 2.01 -0.07; Al(s) 1.49 -1.22 0.00; Co(s) -0.90 -0.44 -0.24; Co(s) 1.46 1.24 0.08; Co(s) 3.79 -2.07 -0.14; Al(s) 3.87 -4.67 -0.06; Al(s) 6.20 -2.91 -0.02; Co(s) 1.51 -3.71 0.02"}, "doubts": ["Some of these results are doubtful; see the notes after them."], "notes_on_the_results": {"doubts": ["It had the program's warning on its electronic state: unconfirmed nonmagnetic state."]}, "run_times": ["a search for a fragment's poses with the learned potential PET-MAD (141 atoms): 1,180 s on 16 vCPUs (Intel Xeon).", "relaxations with a learned potential, and not DFT (141 atoms): 37 s on one shared H100.", "rev-vdW-DF2 relaxation of a slab, 6 runs (112 to 141 atoms): 90 to 1,144 s each on 16 vCPUs (AMD EPYC, AMD EPYC 9755, Intel Xeon).", "rev-vdW-DF2 single point on a slab, with a search for lower electronic states, 4 runs (112 to 141 atoms): 39 to 7,177 s each on 16 vCPUs (AMD EPYC, AMD EPYC 9755, Intel Xeon).", "r²SCAN+rVV10 single point on a slab, with a search for lower electronic states, 2 runs (112 to 141 atoms): 229 to 449 s each on 16 vCPUs (AMD EPYC, AMD EPYC 9755).", "optB88-vdW single point on a slab, with a search for lower electronic states, 2 runs (112 to 141 atoms): 59 to 113 s each on 16 vCPUs (AMD EPYC, AMD EPYC 9755).", "RPBE single point on a slab, with a search for lower electronic states, 2 runs (112 to 141 atoms): 37 to 81 s each on 16 vCPUs (AMD EPYC, AMD EPYC 9755).", "rev-vdW-DF2 force constants of an adsorbate by finite differences in the DFT code, 5 runs (141 atoms): 1,861 to 2,825 s each on 16 vCPUs (AMD EPYC 9755)."]}